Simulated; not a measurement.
{"formula": "K2TlNpO6", "space_group": "Fm-3m", "property": "refractive index and optical absorption", "method": {"name": "r²SCAN by independent particles, moved to HSE06's gap, without excitons, local fields, phonons or spin–orbit coupling", "program": "dft", "known_error": "In our tests on 54 crystals with direct gaps over 1.2 eV, it missed the refractive index measured below the gap by 3% on average, while Abbe numbers were about a quarter too high, and absorption near the edge was often only half the measured."}, "notes": ["The onsets share the error of HSE06's gap. In our three tests on gaps that end in an empty f level, HSE06 without spin–orbit coupling lay 0 to 1.1 eV above the measured optical gap.", "The remaining notes are on the crystal's structure and ground state.", "The ground state's two gaps alone don't show whether spin–orbit coupling has inverted the bands.", "Where empty 5f levels set the gap, that in r²SCAN can be far narrower than a hybrid functional's, and we haven't tested it against measurement.", "With spin–orbit coupling a gap in r²SCAN is usually too narrow, unless the bands are inverted, so it needn't be nearer the real one than the gap without."], "caution": "Some of these results are doubtful; see the notes after them.", "values": {"refractive_index_at_long_wavelengths": 2.18, "electronic_permittivity": 4.74, "refractive_index_at_589_nm": 2.29, "abbe_number": null, "onset_of_direct_absorption_at_1_per_μm_eV": 3.54, "onset_above_band_gap_eV": 0.92, "onset_of_direct_absorption_at_10_per_μm_eV": 3.76, "direct_absorption_at_589_nm_per_μm": 0, "efficiency_of_an_ideal_solar_cell_0.5_μm_thick_by_direct_absorption_percent": 1.2}, "structure": {"cell": {"a": 8.497}, "sites": [["K", "8c", 0.25, 0.25, 0.25], ["Tl", "4a", 0, 0, 0], ["Np", "4b", 0.5, 0.5, 0.5], ["O", "24e", 0.2639, 0, 0]], "relaxed_in": "r²SCAN", "starting_structure": "a calculated one from the Alexandria database"}, "ground_state": {"method": "r²SCAN", "program": "dft", "energy_above_hull_meV_per_atom": 46, "magnetic_order": "none"}, "notes_on_the_results": {"notes": ["Every transition is moved up by 1.47 eV, which makes the least direct gap 2.62 eV, as in HSE06. That is also its band gap.", "The transition across r²SCAN's least direct gap, at L, is forbidden or nearly so: its Kane energy 2|p|²/m is under 0.01 eV. No transition at that point up to 3.0 eV higher has a mean Kane energy of 1 eV.", "Direct absorption that is under 1 per μm, but can still matter in a thick piece, begins at the least direct gap of 2.62 eV.", "Up to 10 eV, the mean ε₂, smoothed by 0.1 eV, has peaks of 6.0 at 4.4 eV, 8.5 at 6.2 eV, 5.8 at 7.4 eV and 1.2 at 9.3 eV.", "The index rises by 0.0942 from 656 to 486 nm, for an Abbe number of 13.7, which doesn't count, since the crystal absorbs at or near those wavelengths.", "Sunlight (AM1.5G) offers 4.9 mA/cm² above the band gap of 2.62 eV, of which a film 500 nm thick on a mirror, with no reflection at its front, absorbs 0.6. With only the radiative loss of a perfect absorber with that gap, a film's efficiency would be 1.2%. That is as uncertain as the absorption near the edge.", "The shift exceeds the gap that it corrects, so the strength of the absorption near the edge is uncertain. With an empty 5f shell, the real absorption can begin far under HSE06's gap. UO₃'s begins about 1 eV under it (Wei et al., Chem. Sci. 16, 6744, 2025), and uranyl salts absorb from 2.5 eV (Skrodzki et al., Sci. Rep. 8, 11629, 2018), though our HSE06 gives UO₂F₂ a gap of 5.0 eV. If p, d or f levels of Tl and Np form a band edge, spin–orbit coupling mixes them, which can brighten a weak or forbidden transition, though not one that parity forbids. r²SCAN misplaces the f levels of Np, so the transitions from or to them are unreliable.", "Spin–orbit coupling, which is left out, narrows the least direct gap by 0.32 eV, and may move the onsets by as much. A solar cell's efficiency could be far from this one."]}, "run_times": {"this_property": ["HSE06 single point with band energies (10 atoms, 5×5×5 k-mesh, bands at 3 k-points): 48 s on 16 vCPUs (Intel Xeon).", "r²SCAN single point with independent-particle optics, 2 runs (10 atoms, 5×5×5 k-mesh): 14 s (1 k-point for the optics, 26 empty bands) and 93 s (45 empty bands, k·p interpolation between the k-points) on 4 vCPUs (Intel Xeon).", "Together these used 20 vCPU-minutes."]}}